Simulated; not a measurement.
{"formula": "SrSbSe2F", "space_group": "P4/nmm", "property": "plasma frequency and Fermi velocity", "method": {"name": "r²SCAN+rVV10", "program": "The DFT code and BoltzTraP2 26.3.1", "known_error": "In our tests on 28 metals, its plasma frequencies missed the measured ones by 13% in the median and were mostly too high, most of all in the magnets Fe and FeSn, at 1.7 and 2.6 times the measured."}, "notes": ["The remaining notes are on the crystal's structure and ground state.", "The ground state's two gaps alone don't show whether spin–orbit coupling has inverted the bands."], "caution": "Some of these results are doubtful; see the notes after them.", "values": {"plasma_frequency_eV": null, "rms_fermi_velocity_1e5_m_per_s": null, "resistivity_times_mean_free_path_1e-16_ohm_m2": null}, "structure": {"origin_choice": 2, "cell": {"a": 4.082, "c": 14.318}, "sites": [["Sr", "2c", 0.25, 0.25, 0.099], ["Sb", "2c", 0.25, 0.25, 0.633], ["Se", "2c", 0.25, 0.25, 0.3895], ["Se", "2c", 0.25, 0.25, 0.8094], ["F", "2a", 0.75, 0.25, 0]], "relaxed_in": "r²SCAN+rVV10", "starting_structure": "a calculated one from the Materials Project"}, "ground_state": {"method": "r²SCAN+rVV10", "program": "dft", "energy_above_hull_meV_per_atom": 0, "magnetic_order": "none"}, "notes_on_the_results": {"notes": ["BoltzTraP2 interpolated the bands from 1445 irreducible k-points. The sums over the Fermi surface are at 300 K, without spin–orbit coupling. The plasma frequency is Drude's, unscreened. All electrons are taken to have one mean free path λ, which isn't calculated. Correlations that make electrons heavier are left out. The figures below failed a check, so they are only a guide, and aren't given as values.", "The plasma frequency is 0.30 eV in the ab plane and 0.06 along c, with a root mean square of 0.24. The root-mean-square velocity is 3.91 × 10⁵ m/s.", "The resistivity times λ is 2500 × 10⁻¹⁶ Ω m² in the ab plane and 30000 along c, with a harmonic mean of 3600. A product of over 999 isn't given as a value, since it is only rough, and the k-mesh's noise can make it far too low.", "With under 0.02 states per eV and atom at the Fermi level the sums are unsure, since the k-meshes may miss or misjudge such small pockets of carriers. The valence and conduction bands overlap by next to nothing, if at all, so the number of carriers depends strongly on the temperature.", "These figures aren't settled: between the two densest k-meshes that were used, the lowest, the middle and the highest plasma frequency differ by 0.06, 0.10 and 0.10 eV, and their root mean square by 29%.", "These figures fail our check of the slopes at some points, where the interpolated ones are about 33% too shallow.", "The remaining notes are on the crystal's structure and ground state.", "The ground state's bands, in r²SCAN+rVV10, touch or overlap only slightly, and that functional can close a real gap."]}, "run_times": {"this_property": ["r²SCAN+rVV10 single point with band energies (10 atoms, 128 k-points, bands at 45 k-points): 12 s on 4 vCPUs (AMD EPYC).", "r²SCAN+rVV10 single point with band energies, 8 runs (10 atoms, 128 k-points): from 6 s (bands at 98 k-points) to 52 s (bands at 1,445 k-points) on 16 vCPUs, summing to 3.2 min.", "BoltzTraP2, band interpolation and Boltzmann transport, 5 runs (10 atoms): from 3 s (4 bands, 45 irreducible k-points) to 18 s (6 bands, 1,445 irreducible k-points) on 4 vCPUs (AMD EPYC), summing to 33 s.", "Together these used 54 vCPU-minutes."]}}